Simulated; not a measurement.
{"formula": "AgMg2InS4", "space_group": "I-42m", "property": "infrared spectrum", "method": {"name": "r²SCAN, from the harmonic vibrations at Γ and the Born charges", "program": "dft", "known_error": "In our tests of r²SCAN on 200 measured infrared and Raman lines of 41 crystals, half of the frequencies were within 1.6% and nine in ten within 7%, soft ones worst, but no intensity was compared with a measurement."}, "notes": ["By symmetry, the optical modes are 2A1 + 2B1, seen in Raman spectra alone; 4B2 + 6E, seen in both Raman and infrared spectra; and A2, seen in neither.", "The lines are at their harmonic, transverse frequencies. Stability away from Γ wasn't calculated. Only some are described one by one, mostly the strongest. Intensities are areas, averaged over directions and for a mole of the formula as it's written. A relative one has the largest as 100. Brackets give the direction of the field that is absorbed. Only the main shares of the kinetic energy are given. A line with no motion named may still stretch bonds.", "The remaining notes are on the crystal's structure and ground state.", "r²SCAN puts Cu's and Ag's filled d levels too high, so such a compound's gap is typically 0.6 to 1.1 eV too narrow, and can close."], "caution": "Some of these results are doubtful; see the notes after them.", "values": {"infrared_active_lines": 10, "strongest_line_cm-1": 344, "its_intensity_km_per_mol": 758, "total_intensity_km_per_mol": 2525, "highest_polar_longitudinal_frequency_cm-1": 391, "lines": [{"frequency_cm-1": 58, "symmetry": "B2 (∥ c)", "relative_intensity": 0, "raman_active": true, "kinetic_energy": "Ag 61%, In 29%"}, {"frequency_cm-1": 182, "symmetry": "B2 (∥ c)", "relative_intensity": 15, "raman_active": true, "kinetic_energy": "S 54%, In 26%"}, {"frequency_cm-1": 194, "symmetry": "E (⊥ c)", "relative_intensity": 14, "raman_active": true, "kinetic_energy": "S 68%, Mg 20%"}, {"frequency_cm-1": 288, "symmetry": "E (⊥ c)", "relative_intensity": 72, "raman_active": true, "kinetic_energy": "S 54%, Mg 29%, In 17%", "motion": "stretches In–S"}, {"frequency_cm-1": 301, "symmetry": "B2 (∥ c)", "relative_intensity": 16, "raman_active": true, "kinetic_energy": "Mg 44%, S 44%"}, {"frequency_cm-1": 329, "symmetry": "E (⊥ c)", "relative_intensity": 32, "raman_active": true, "kinetic_energy": "Mg 50%, S 47%", "motion": "stretches Mg–S"}, {"frequency_cm-1": 332, "symmetry": "B2 (∥ c)", "relative_intensity": 84, "raman_active": true, "kinetic_energy": "S 62%, Mg 33%", "motion": "stretches In–S and Mg–S"}, {"frequency_cm-1": 344, "symmetry": "E (⊥ c)", "relative_intensity": 100, "raman_active": true, "kinetic_energy": "Mg 51%, S 49%", "motion": "stretches Mg–S"}], "all_absorbing_lines_cm-1": [58, 61, 110, 182, 194, 288, 301, 329, 332, 344], "their_relative_intensities": [0, 0, 0, 15, 14, 72, 16, 32, 84, 100]}, "structure": {"cell": {"a": 5.796, "c": 11.246}, "sites": [["Ag", "2a", 0, 0, 0], ["Mg", "4d", 0, 0.5, 0.25], ["In", "2b", 0, 0, 0.5], ["S", "8i", 0.2429, 0.2429, 0.3698]], "relaxed_in": "r²SCAN", "starting_structure": "a calculated one from the Alexandria database"}, "ground_state": {"method": "r²SCAN", "program": "dft", "energy_above_hull_meV_per_atom": 15, "magnetic_order": "none"}, "notes_on_the_results": {"notes": ["The second strongest line, at 332 cm⁻¹, is 84% as strong as the strongest, so a small error could make them change places.", "The Born charges, as means over directions and each element's atoms, are 0.98 for Ag, 1.96 for Mg, 2.75 for In and −1.91 for S."]}, "run_times": {"this_property": ["r²SCAN DFPT Γ-point phonons, permittivity and Born charges with their ground state (8 atoms, 75 k-points, 144-point k-mesh for the field's response in a reduced basis): 2.7 min on 16 vCPUs (AMD EPYC)."]}}